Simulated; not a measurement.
{"formula": "Ag2UBr6", "space_group": "R-3", "property": "orbital make-up of the electronic states", "method": {"name": "r²SCAN+U (U = 1 eV on uranium), with Löwdin's projections of the states", "program": "dft", "known_error": "We haven't tested it with a U on an f shell, and without a U another choice of orbitals often changes a share by 10 to 60% of itself, and typically moves a centre by 0.1 eV, or by 0.3 for an early metal's d and 0.7 for a metal's p."}, "notes": ["The DFT code projects the states on free atoms' orbitals, made orthogonal by Löwdin's method, and our own script averages over energy, so counts and shares are approximate.", "A shell's centre is the mean energy of the middle 80% of its filled states, over all its element's atoms, and its marks are the means around their 10% and 90% points. Its count includes its share of the bonds, so a formally empty shell has one too.", "Energies are from the valence-band top, and states are counted down to −12 eV, or −17 for U 6d and Br 4p. A shell may have gaps between its marks, so its centre is a mean and needn't be a level. Weight in a distant band can pull a mark far out, and the centre too.", "The U lowers the filled states of the shell that it acts on and raises the empty ones, so these figures depend on its size.", "In reality the 5f states of U are much changed by spin–orbit coupling and by correlation, which are left out, so their figures are only a rough guide.", "The shares of the highest filled and the lowest empty state are means over any states that are degenerate with them. Those within 0.3 eV can differ, since a flatter band nearby can outweigh that state.", "The rest of the states lies in shells that aren't named, such as most elements' outer s, or in no orbital, as between the atoms. Most metals' empty p shells aren't projected on, so their neighbours' counts and shares take in part of that weight.", "The d shell of U is wide enough to take in part of the neighbours' states, so its weight in the filled states can be too high.", "These states are calculated without spin–orbit coupling, which would split Br 4p.", "The remaining notes are on the crystal's structure and ground state.", "The ground state's moments on uranium are the spins alone, without the orbital moments that spin–orbit coupling brings. The real moments on uranium, and their order, may be quite different, or they may vanish.", "In our tests on UO₂, CeO₂ and CeF₃, the gap in r²SCAN+U was about 1 to 3 eV too narrow (against the measured gaps in Chen and Kaltsoyannis, J. Phys. Chem. C 126, 11426, 2022; Lukens et al., Chemical Science, 2023; and Itoh et al., Journal of Luminescence, 2009).", "With spin–orbit coupling a gap in r²SCAN+U is usually too narrow, so it needn't be nearer the real one than the gap without.", "r²SCAN+U can choose the wrong magnetic order, or give one to a crystal that really has none."], "caution": "The crystal's structure or ground state is in some doubt; see the notes after the results.", "structure": {"cell": {"a": 7.057, "c": 19.831}, "sites": [["Ag", "6c", 0, 0, 0.1829], ["U", "3a", 0, 0, 0], ["Br", "18f", 0.0145, 0.3254, 0.0843]], "relaxed_in": "r²SCAN+U (U = 1 eV on uranium)", "starting_structure": "a calculated one from the Alexandria database"}, "values": {"filled_shells": {"Ag 4d": {"electrons_per_atom": 9.9, "centre_eV": -2.19, "lower_mark_eV": -3.4, "upper_mark_eV": -0.7}, "U 6d": {"electrons_per_atom": 2.2, "centre_eV": null, "lower_mark_eV": null, "upper_mark_eV": -1.4}, "U 5f": {"electrons_per_atom": 2.8, "centre_eV": -0.86, "lower_mark_eV": -2.3, "upper_mark_eV": -0.2}, "Br 4p": {"electrons_per_atom": 5.3, "centre_eV": -2.26, "lower_mark_eV": -3.7, "upper_mark_eV": -0.7}}, "shares_within_0.3_eV_of_the_valence_band_top_percent": {"Br 4p": 42, "U 5f": 39, "Ag 4d": 18, "U 6d": 1, "the rest": 1}, "shares_within_0.3_eV_of_the_conduction_band_bottom_percent": {"U 5f": 84, "Br 4p": 13, "Ag 4d": 1, "the rest": 2}, "shares_of_the_highest_filled_state_percent": {"Br 4p": 44, "U 5f": 37, "Ag 4d": 18, "the rest": 1}, "shares_of_the_lowest_empty_state_percent": {"U 5f": 87, "Br 4p": 9, "the rest": 3}, "other_spins_edge_below_the_valence_band_top_eV": 0.28, "other_spins_edge_above_the_conduction_band_bottom_eV": 1.03, "top_and_bottom_have_opposite_spins": false}, "ground_state": {"method": "r²SCAN+U", "program": "dft", "energy_above_hull_meV_per_atom": 2, "magnetic_order": "ferromagnetic", "kind_of_order_is_decided_in_this_method": false}, "notes_on_the_results": {"notes": ["Part of U 6d lies far down, among the s bands, which pull its lower mark down to −14.5 eV, and can pull its centre too, which comes out at −4.49 eV, so neither is given as a value.", "The remaining notes are on the crystal's structure and ground state.", "The magnetic order is undecided, since the lowest states are too close to rank with confidence. The spins lie 7.1 Å or more apart and hardly couple, so they would be paramagnetic at all but the lowest temperatures.", "The gap depends on the order: in r²SCAN+U and on the same k-points, another state, with opposed spins and no net moment, has a gap that is 0.05 eV wider.", "The electrons with a U may settle in several states, and this is the lowest that a search found in this cell."]}, "run_times": {"this_property": ["r²SCAN+U single point with density of states (9 atoms, 5×5×5 k-mesh, 10×10×10 k-mesh for the density of states, spin-polarised): 61 s on 16 vCPUs (Intel Xeon)."]}}